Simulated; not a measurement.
{"formula": "CaV2O6", "space_group": "C2/m", "property": "point defect", "of": {"defect": "La on Ca's site"}, "method": {"name": "HSE06 supercell at one k-point, with the atoms held where r²SCAN left them after a search in PBEsol, and corrected for its size", "program": "VASP 6.6.1, with our DFT code for the band gap and the permittivities, and pydefect 0.10.1 for the correction", "known_error": "Twenty donors' levels were 0.13 eV from measured ones on average, but the eight deeper than 0.1 eV were 0.3 off and the worst 1.2."}, "notes": ["Charges from +1 to −1 were calculated, in a supercell of 54 atoms whose images lie 9.5 Å apart. There, at one mean-value k-point, away from Γ, VASP relaxed eight defect structures with PBEsol, and then, with r²SCAN, the best at each charge that the defect held. A relaxation stops, often at its first step in the second functional, once it is predicted to gain under 4 meV more in the first or 8 meV in the second, and that gain is counted. One that runs out of steps may have up to 50 meV left. The size correction (after Kumagai and Oba) uses a static permittivity of 7.4 to 17.5 by axis.", "Where La has a partly filled d or f shell, its levels are less sure, since its structures and spins are r²SCAN's, and a hybrid too can misplace such a shell.", "Only the nearest neighbours are listed, so longer bonds may be left out.", "In such a compound of V, HSE06's gap may be too wide as well as too narrow, and the levels' depths err with it.", "The remaining notes are on the crystal's structure and ground state.", "In our tests on thirteen oxides of pentavalent V, the gap in r²SCAN was from 13% narrower than the measured one to 30% wider, and more often wider."], "caution": "Some of these results are doubtful; see the notes after them.", "values": {"host_band_gap_eV": 4.51, "stable_charges": [1, 0], "transition_levels": [{"charges": "+1/0", "above_valence_band_eV": 3.66, "below_conduction_band_eV": 0.85}]}, "structure": {"cell": {"a": 10.114, "b": 3.636, "c": 7.131, "beta": 103.5}, "sites": [["Ca", "2a", 0, 0, 0], ["V", "4i", 0.2362, 0, 0.6712], ["O", "4i", 0.0902, 0, 0.7284], ["O", "4i", 0.246, 0, 0.3964], ["O", "4i", 0.3601, 0, 0.874]], "relaxed_in": "r²SCAN", "starting_structure": "a calculated one from the Materials Project"}, "ground_state": {"method": "r²SCAN", "program": "our DFT code", "energy_above_hull_meV_per_atom": 0, "magnetic_order": "none"}, "notes_on_the_results": {"notes": ["VASP then ran HSE06 on two of the defect's structures and on the perfect cell, with the atoms held. Those are the states that were stable in r²SCAN or might become so, and the hybrid hasn't tested any other charge. The valence-band top is the perfect cell's highest level, moved by r²SCAN's step from its k-point to the true top, and the gap of 4.5 eV is HSE06's by our DFT code.", "As the Fermi level rises through the gap, the defect's charge goes from +1 to 0. (+1/0) lies 3.66 eV above the valence-band top and 0.85 eV below the conduction-band bottom. No negative state was found to be stable in the gap.", "Counting from the valence-band top, the study from r²SCAN's energies, in the same gap, has (+1/0) at 3.45 eV.", "At a charge of +1, it has 6 O at 2.38 to 2.42 Å, where Ca had 6 O at 2.34 Å. At a charge of 0, with one unpaired electron and 67% of the atoms' spin on one V, it has 6 O at 2.40 Å, where Ca had 6 O at 2.34 Å.", "At a charge of 0, HSE06 leaves a force of 3.1 eV/Å, net of any in the perfect cell, on an atom, so that state might gain up to some tenths of an eV by relaxing.", "The remaining notes are on the crystal's structure and ground state.", "Only estimates put some other structures of this formula higher, so one may still be lower. They rest partly on stored DFT results in our DFT code's r²SCAN and our DFT code's r²SCAN+rVV10, shifted by a fit to the scale of our DFT code's r²SCAN, and partly on a structure that a learned potential relaxed, and DFT didn't."]}, "run_times": {"this_property": ["Our DFT code, r²SCAN single point (9 atoms, 100 k-points): 4 s on 4 vCPUs (AMD EPYC 9R45).", "Our DFT code, HSE06 single point with band energies (9 atoms, 50 k-points, bands at 4 k-points): 35 s on 16 vCPUs (AMD EPYC).", "Our DFT code, r²SCAN single point with band energies (9 atoms, 162 k-points, bands at 4 k-points): 9 s on 4 vCPUs (AMD EPYC).", "Our DFT code, r²SCAN DFPT Γ-point phonons, permittivity and Born charges with their ground state (9 atoms, 100 k-points, 100-point k-mesh for the density and further k-points of its own for the field's response): 62 s on 4 vCPUs (Intel Xeon Platinum 8488C).", "pydefect, finite-size charge corrections, 9 runs: 2 to 3 s each on 4 vCPUs (AMD EPYC), summing to 21 s.", "Its runs, timed or not, include those on the perfect crystal, and the semilocal search for the defect's structures."]}}